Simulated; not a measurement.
{"title": "The residual resistivity of amorphous Cu80C20", "composition, at.%": {"Cu": 80.0, "C": 20.0}, "series": ["The residual resistivity of amorphous Cu–C"], "method": "The Kubo–Greenwood formula, summed by our own script on the levels and velocities of plane-wave PAW DFT in VASP 6.6.1, in r²SCAN, PBEsol and LDA, all on structures that PBEsol relaxed at 520 eV on 2×2×2 k-points. Each method has one self-consistent run on each cell, on 8 other inequivalent k-points, at 400 eV, with a Gaussian smearing of 0.1 eV and the PBE PAW datasets C and Cu. The runs have no spin, and no moments were tried. A periodic cell conducts perfectly by itself, so each one's conductivity, as a mean over directions, was summed with an added scattering rate η of 0.1 to 0.5 eV (a Lorentzian's half width), and fitted to 1/(ρ + aη) + cη. The result is the cells' mean ρ, and the extrapolation is our own. The atoms are at rest, so it leaves out phonons, as well as grain boundaries, surfaces, spin–orbit coupling and localisation beyond the cell.", "structures found by": "Three glasses of 140 atoms in a cube were quenched on the learned potential PET-MAD-XS, which has no spin, with every mass set to 40 u. Each random packing was held at 4200 K for 4 ps, cooled to 1260 K at a fixed volume, in 20 ps, and then further at zero pressure. The learned potential PET-MAD relaxed its atoms, and PBEsol then relaxed those and its volume. That is a far faster quench than any real one, and a deposited film may be less dense, differently ordered, partly crystalline or of several phases.", "our tests": "We haven't tested the size of the glass's cell, or the speed of its quench.", "lab check": "This method missed its lab check on glasses. r²SCAN (or PBEsol, for one with moments) was off by a factor of 1.5 on average, where our limit for passing is 1.35, against the measured resistivities of 14 amorphous alloys of transition metals with Si, Al or N. It was too low for 12 of them, and sevenfold too low for the richest in Si. It also put two of Ti with Si in the wrong order, among three pairs that differ only in composition. All were of two elements, only one had N, and none had Cu, Ru, Rh, Ir, B, C, O or two transition metals.", "doubts": ["Some of these results are doubtful; see the notes after them."], "results": {"r²SCAN": {"the residual resistivity, in µΩ·cm": 140, "the same from each cell alone, µΩ·cm": [128, 130, 161], "the same from η of 0.2 to 0.6 eV, µΩ·cm": 146, "states at the Fermi level, per eV and atom": 0.25}, "PBEsol": {"the residual resistivity, in µΩ·cm": 139, "the same from each cell alone, µΩ·cm": [129, 131, 156], "the same from η of 0.2 to 0.6 eV, µΩ·cm": 144, "states at the Fermi level, per eV and atom": 0.27}, "LDA": {"the residual resistivity, in µΩ·cm": 138, "the same from each cell alone, µΩ·cm": [127, 131, 156], "the same from η of 0.2 to 0.6 eV, µΩ·cm": 144, "states at the Fermi level, per eV and atom": 0.27}}, "the methods' range, as % of their mean": 1, "each element's rough share of the states at the Fermi level within the atoms' spheres, in r²SCAN, %": {"Cu": 89, "C": 11}, "the relaxed cells, in PBEsol": {"density, g/cm³": 7.97, "shortest and typical distance from an atom of the first element to the nearest of the second, Å": {"C–C": [1.29, 1.34], "C–Cu": [1.84, 1.95], "Cu–Cu": [2.3, 2.41]}}, "the first cell": {"vectors, Å": [[11.619, 0.0, 0.0], [0.0, 11.619, 0.0], [0.0, 0.0, 11.619]], "atoms, Å": [["C", 8.93, 0.16, 7.45], ["C", 8.65, 4.66, 0.8], ["C", 6.9, 6.56, 2.86], ["C", 4.03, 2.79, 2.87], ["C", 1.46, 4.71, 9.36], ["C", 7.16, 10.74, 5.03], ["C", 7.27, 9.4, 5.27], ["C", 6.67, 0.1, 1.16], ["C", 9.22, 5.84, 0.58], ["C", 4.16, 3.79, 1.97], ["C", 11.34, 2.62, 11.52], ["C", 3.5, 10.52, 1.9], ["C", 9.83, 0.79, 6.69], ["C", 0.2, 5.39, 3.92], ["C", 9.0, 6.3, 5.62], ["C", 0.45, 2.69, 1.05], ["C", 1.49, 5.21, 3.6], ["C", 8.11, 3.45, 1.0], ["C", 5.12, 8.97, 0.52], ["C", 8.48, 2.82, 4.75], ["C", 4.1, 9.75, 0.97], ["C", 9.76, 6.31, 4.56], ["C", 10.72, 6.2, 3.62], ["C", 6.54, 5.7, 3.8], ["C", 0.48, 5.22, 10.12], ["C", 10.19, 4.13, 8.1], ["C", 5.71, 1.0, 0.88], ["C", 11.18, 4.02, 7.21], ["Cu", 9.13, 10.18, 4.5], ["Cu", 5.17, 5.42, 2.28], ["Cu", 2.0, 9.95, 6.32], ["Cu", 0.42, 9.25, 8.16], ["Cu", 0.66, 6.84, 8.81], ["Cu", 9.22, 9.64, 2.12], ["Cu", 1.66, 11.03, 2.24], ["Cu", 2.95, 4.21, 4.33], ["Cu", 0.72, 3.59, 2.75], ["Cu", 8.36, 6.91, 10.69], ["Cu", 0.48, 8.65, 10.72], ["Cu", 10.83, 0.06, 8.34], ["Cu", 9.11, 9.84, 7.88], ["Cu", 2.65, 5.3, 1.85], ["Cu", 9.45, 5.87, 8.69], ["Cu", 0.41, 4.14, 5.45], ["Cu", 7.98, 2.76, 2.87], ["Cu", 2.45, 5.67, 10.89], ["Cu", 4.84, 2.0, 10.91], ["Cu", 8.61, 11.5, 0.37], ["Cu", 8.14, 9.45, 10.36], ["Cu", 9.4, 0.45, 2.71], ["Cu", 10.24, 2.75, 3.91], ["Cu", 3.67, 0.7, 1.09], ["Cu", 7.69, 7.88, 8.47], ["Cu", 4.69, 6.12, 9.98], ["Cu", 6.39, 11.59, 10.69], ["Cu", 2.71, 3.23, 10.12], ["Cu", 10.64, 6.73, 1.72], ["Cu", 4.38, 4.4, 0.08], ["Cu", 9.84, 2.32, 1.26], ["Cu", 7.6, 6.06, 6.85], ["Cu", 11.18, 9.71, 5.83], ["Cu", 1.44, 0.29, 7.53], ["Cu", 6.55, 1.95, 9.06], ["Cu", 10.27, 10.39, 10.26], ["Cu", 0.86, 1.77, 9.39], ["Cu", 3.18, 1.89, 8.14], ["Cu", 10.68, 3.64, 10.0], ["Cu", 5.15, 5.98, 7.37], ["Cu", 1.32, 0.08, 4.77], ["Cu", 2.52, 2.93, 0.99], ["Cu", 4.86, 0.14, 8.66], ["Cu", 2.25, 10.03, 0.06], ["Cu", 1.52, 7.21, 0.85], ["Cu", 6.13, 8.15, 6.4], ["Cu", 0.57, 4.67, 0.46], ["Cu", 5.47, 1.35, 2.88], ["Cu", 9.48, 3.62, 6.2], ["Cu", 3.56, 10.93, 3.88], ["Cu", 3.03, 0.53, 10.21], ["Cu", 6.38, 9.9, 8.84], ["Cu", 3.19, 6.1, 5.97], ["Cu", 7.62, 8.36, 3.59], ["Cu", 2.85, 10.16, 8.65], ["Cu", 8.16, 2.14, 11.01], ["Cu", 8.6, 8.25, 6.0], ["Cu", 4.63, 9.99, 6.9], ["Cu", 2.48, 6.84, 3.78], ["Cu", 8.18, 7.32, 1.5], ["Cu", 11.02, 11.06, 0.89], ["Cu", 10.1, 8.13, 9.33], ["Cu", 1.42, 9.15, 4.01], ["Cu", 2.01, 2.23, 5.77], ["Cu", 5.46, 9.47, 4.28], ["Cu", 3.49, 8.48, 5.29], ["Cu", 6.58, 3.87, 10.56], ["Cu", 2.48, 1.63, 3.26], ["Cu", 4.78, 3.78, 8.98], ["Cu", 6.15, 3.14, 1.23], ["Cu", 7.95, 1.94, 7.04], ["Cu", 0.12, 1.26, 2.64], ["Cu", 5.0, 7.05, 4.21], ["Cu", 11.2, 10.56, 3.36], ["Cu", 6.41, 5.9, 0.2], ["Cu", 9.93, 8.57, 0.17], ["Cu", 7.1, 11.03, 2.97], ["Cu", 1.07, 7.65, 5.92], ["Cu", 3.51, 8.64, 2.74], ["Cu", 10.42, 1.14, 10.66], ["Cu", 10.61, 8.23, 3.83], ["Cu", 3.85, 3.84, 6.69], ["Cu", 0.26, 8.95, 1.71], ["Cu", 5.58, 0.24, 5.07], ["Cu", 5.32, 1.81, 6.96], ["Cu", 4.46, 9.93, 10.41], ["Cu", 6.52, 3.92, 7.26], ["Cu", 1.47, 3.64, 7.72], ["Cu", 2.93, 5.58, 8.37], ["Cu", 11.4, 1.99, 6.83], ["Cu", 2.68, 7.92, 7.6], ["Cu", 0.91, 10.99, 9.92], ["Cu", 6.56, 2.64, 5.03], ["Cu", 2.77, 8.01, 10.06], ["Cu", 6.94, 11.36, 7.07], ["Cu", 4.25, 2.28, 4.78], ["Cu", 10.75, 6.28, 10.92], ["Cu", 6.99, 9.72, 0.88], ["Cu", 1.27, 0.96, 0.21], ["Cu", 8.38, 0.25, 9.33], ["Cu", 3.45, 0.32, 6.18], ["Cu", 8.43, 3.62, 8.82], ["Cu", 4.85, 8.1, 8.55], ["Cu", 7.87, 4.71, 4.78], ["Cu", 6.13, 8.06, 10.69], ["Cu", 10.54, 7.51, 7.06], ["Cu", 10.61, 0.58, 4.97], ["Cu", 8.13, 0.85, 4.77], ["Cu", 4.0, 7.14, 0.5], ["Cu", 5.81, 7.87, 1.95], ["Cu", 5.38, 4.83, 5.11], ["Cu", 6.88, 5.72, 9.12]]}, "notes_on_the_results": {"doubts": ["Up to 27 of a cell's light atoms ended within 1.6 Å of another, and so are bonded to each other.", "A relaxation stopped early, with forces of up to 0.71 eV/Å and pressures of up to 0.1 GPa."]}, "run_times": ["melting and quenching, on the learned potential PET-MAD-XS, 3 runs (140 atoms): 737 to 784 s each on 4 vCPUs (Intel Xeon).", "relaxations with the learned potential PET-MAD, and not DFT, 3 runs (140 atoms): 30 to 40 s each on 4 vCPUs (Intel Xeon).", "PBEsol relaxation, in VASP, 10 runs (140 atoms): 1,867 to 4,278 s each on 32 vCPUs (AMD EPYC).", "r²SCAN single point with optical matrix elements, in VASP, 3 runs (140 atoms): 916 to 2,008 s each on 32 vCPUs (AMD EPYC, Intel Xeon).", "PBEsol single point with optical matrix elements, in VASP, 3 runs (140 atoms): 812 to 1,339 s each on 32 vCPUs (AMD EPYC, Intel Xeon).", "LDA single point with optical matrix elements, in VASP, 3 runs (140 atoms): 1,089 to 1,413 s each on 32 vCPUs (AMD EPYC)."]}